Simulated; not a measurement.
{"step": "SiN(CH3)2* → N(CH3)2* + Si*", "face": "ScSi(010)", "about": "Part of a network of reactions for the thermal atomic layer deposition of ScSi on itself. The slab was cut from the crystal at rev-vdW-DF2's lattice (a = 3.975, b = 9.870, c = 3.658 Å), and is 7.6 Å thick, with its lowest 50% of atoms held and Sc and Si outermost. In rev-vdW-DF2 it had the lowest surface energy of 26 endings of 9 low-index faces that aren't polar, each in its smallest cell, at chemical potentials midway between those of the film's equilibria with its two neighbouring solids. In rev-vdW-DF2's tests of this slab with Cl, CO and an adatom, a finer k-mesh than the energies' moved an energy of adsorption by up to 0.01 eV (0.6%), a wider cell (where the site was the same) by 0.007 eV (0.3%), and more held layers by 0.02 eV (1.1%), where the percentages are of those energies' mean size. Its low work function can bring the program's warning of density in the vacuum, but 7.5 Å more vacuum moved the energies of HN(CH₃)₂, CH₃ and Br by at most 0.001 eV (0.1% of their binding).", "method": "Plane-wave PAW DFT in our DFT code. rev-vdW-DF2 made the structures and vibrations, from starts that learned potentials proposed, and r²SCAN+rVV10, optB88-vdW and RPBE are single points on those structures. optB88-vdW is close kin to rev-vdW-DF2, so their agreement shows little, and RPBE has no dispersion, so it binds large fragments too weakly. A star marks what is adsorbed. Each fragment is alone in its cell on a clean face, where a film that grows is crowded and rough. Energies are electronic, with no zero-point energy unless they say so. The slab is Sc32Si32, with its lowest 32 atoms held, in a cell of 1.16 nm² by 25 Å, with a dipole correction. Its k-mesh is 2×2 shifted for structures and 3×3 for energies, which are extrapolated from a Gaussian smearing of 0.2 eV. Each energy had a search for lower electronic states. rev-vdW-DF2's also tested for a magnet, and the other methods have spin only where it found one. Wavenumbers are with the slab held still, so by the reduced mass the stretch of a bond to one of its atoms is too low, by up to about half where that atom is much the lighter. Reactants and products are each at their lowest found, and apart, from runs that aren't among those timed here. Atoms count as bonded within 1.22 times the sum of their covalent radii plus 0.1 Å, and hollows of different stacking aren't told apart.", "search": "The learned potential PET-MAD began 18 scans and 40 guesses with the bonds half made, and refined the lowest, which it also tried at 24 other places. Another learned potential climbed from 32 copies of the lowest tops. DFT tried 1 of the lowest paths, and a lower one may exist. Moves between sites and conformers are taken to be faster than the step. One calculator jumped between all these structures, which is the likely cause of any warning on its trajectory's energy.", "known_errors": ["Against 15 barriers of small molecules on Ru, Rh, Ir and NiAl, derived from measurements (three are those of functionals that match molecular beams, one of them RPBE), the mean absolute error was 0.41 eV (46% of the mean size) in rev-vdW-DF2, 0.50 (55%) in r²SCAN+rVV10, 0.35 (39%) in optB88-vdW and 0.16 (18%) in RPBE. On average rev-vdW-DF2 put the 7 from the gas 0.56 eV (77%) too low, the 5 splittings on the surface 0.29 eV (31%) too low and the 3 recombinations 0.28 eV (22%) too high. In rev-vdW-DF2, 29 differences between them of over 0.2 eV (0.87 on average) were 58% off, and 86% had the right sign. So rev-vdW-DF2 missed our pass mark (0.2 eV and 25%, with differences under 50% off and 85% right in sign). RPBE met it. Trends between faces are barely tested. No measured case had a halogen, a precursor or a large ligand, or was on Mo or a silicide.", "A random 162 steps were searched again on PET-MAD alone, about three times as hard and from another seed. In rev-vdW-DF2 its top was over 0.1 eV lower (about 14% of a typical barrier) in 24, and that much higher in 11. Only 10 of the lower ones were converged saddles that lead to the products, and those were at most 0.5 eV lower.", "As a test of the program alone, VASP made r²SCAN+rVV10 single points on the same structures for 1099 steps of smaller fragments without spin. Its barriers differed from our DFT code's by a mean 0.004 eV (0.6% of their mean size), and by at most 0.03."], "outcome": "The top is a saddle that was converged on DFT's forces, with a negative curvature along its mode. DFT relaxations from its two sides gave the structures before and after it. Those could stop at 0.05 eV/Å, so either may be a shelf and no true minimum.", "top_above_the_reactants_eV": {"rev-vdW-DF2": 0.35, "r²SCAN+rVV10": 0.39, "optB88-vdW": 0.33, "RPBE": 0.22, "range": "0.17 eV, 53% of their mean size (0.06 eV without RPBE)"}, "reaction_energy_eV": {"rev-vdW-DF2": -0.44, "r²SCAN+rVV10": -0.54, "optB88-vdW": -0.5, "RPBE": -0.63, "range": "0.19 eV, 36% of their mean size (0.10 eV without RPBE)", "signs": "agree"}, "rates": {"about": "By transition-state theory, at kT/h over the highest in free energy of the top and the two sides, with no tunnelling, diffusion or count of equivalent paths. Where two fragments meet, a constant is per site, and is to be multiplied by both coverages. The adsorbate's atoms vibrate harmonically on a rigid slab, with imaginary modes and those under 50 cm⁻¹ raised to that, which understates the entropy of what is loosely bound.", "°C": [200, 300, 400], "forward": {"rev-vdW-DF2_zero_point_change_to_the_top_eV": -0.04, "rev-vdW-DF2_prefactor_over_the_top_at_300_°C_per_s": "9.7e+12", "log10_rate_constant_per_s": {"rev-vdW-DF2": [9.6, 10.2, 10.7], "r²SCAN+rVV10": [9.2, 9.9, 10.4], "optB88-vdW": [9.8, 10.4, 10.8], "RPBE": [11.0, 11.4, 11.7], "range": [1.8, 1.5, 1.3], "range_without_RPBE": [0.6, 0.5, 0.4]}}, "backward": {"rev-vdW-DF2_zero_point_change_to_the_top_eV": 0.0, "rev-vdW-DF2_prefactor_over_the_top_at_300_°C_per_s": "6.3e+12", "log10_rate_constant_per_s": {"rev-vdW-DF2": [4.4, 5.9, 6.9], "r²SCAN+rVV10": [2.9, 4.6, 5.9], "optB88-vdW": [4.0, 5.5, 6.6], "RPBE": [3.7, 5.3, 6.4], "range": [1.5, 1.3, 1.0], "range_without_RPBE": [1.5, 1.3, 1.0]}}}, "in_rev-vdW-DF2": {"apart": {"SiN(CH3)2*": "N to 1 Sc; Si to 4 Sc and 1 Si", "N(CH3)2*": "N to 2 Sc", "Si*": "Si to 4 Sc and 1 Si"}, "along_the_path": {"before": {"eV_against_the_top_on_the_structures_mesh": -0.33, "parting_N5–Si10_Å": 1.93, "bonded": "N to 1 Sc; Si to 4 Sc and 1 Si"}, "top": {"eV_against_the_top_on_the_structures_mesh": 0.0, "parting_N5–Si10_Å": 2.57, "bonded": "N to 1 Sc; Si to 4 Sc and 1 Si"}, "after": {"eV_against_the_top_on_the_structures_mesh": -0.7, "parting_N5–Si10_Å": 4.2, "bonded": "N to 2 Sc; Si to 4 Sc and 1 Si"}}, "at_the_top": {"bonds_to_the_slab_Å": {"N5–Sc(s)": [2.11], "Si10–Si(s)": [2.3], "Si10–Sc(s)": [2.91, 2.95, 3.01, 3.08]}, "own_bonds_Å": {"C1–N5": 1.46, "N5–C6": 1.46}, "bader_charge_e": -1.07, "bader_charges_e": {"C1": 0.32, "N5": -1.11, "C6": 0.33, "Si10": -0.51}, "work_function_eV": {"clean": 2.93, "with_it": 3.37}, "d_band_centre_of_the_bonded_atoms_when_clean_eV": 1.38, "largest_move_of_a_slab_atom_Å": 0.28, "wavenumbers_cm-1": "152i 52 96 113 128 180 190 234 241 293 336 472 914 1023 1059 1102 1122 1207 1374 1394 1417 1427 1432 1443 2841 2853 2877 2888 2982 2989", "structure_Å": "C1 0.00 0.00 3.19; H2 0.02 0.92 2.60; H3 -0.99 -0.07 3.68; H4 0.76 0.09 3.99; N5 0.24 -1.16 2.35; C6 0.23 -2.37 3.16; H7 0.43 -3.26 2.55; H8 0.99 -2.32 3.97; H9 -0.76 -2.50 3.65; Si10 2.68 -0.87 1.60; Sc(s) 0.06 -0.99 0.25; Si(s) 2.65 -0.97 -0.70; Sc(s) 2.47 1.61 0.10; Sc(s) 5.27 -0.98 0.09; Sc(s) 2.89 -3.55 0.09"}}, "run_times": ["a search for a fragment's poses with the learned potential PET-MAD (74 atoms): 516 s on 16 vCPUs (AMD EPYC).", "a search for a step's saddles with the learned potential PET-MAD (74 atoms): 1,104 s on 16 vCPUs (AMD EPYC).", "rev-vdW-DF2 search for a saddle and its ends in our DFT code, with the learned potential PET-MAD choosing the steps (74 atoms): 731 s on 16 vCPUs (Intel Xeon).", "rev-vdW-DF2 relaxation of a slab in our DFT code (64 atoms): 66 s on 16 vCPUs (Intel Xeon).", "rev-vdW-DF2 single point on a slab in our DFT code, with a search for lower electronic states, 3 runs (64 to 74 atoms): 26 to 285 s each on 16 vCPUs (AMD EPYC, Intel Xeon).", "r²SCAN+rVV10 single point on a slab in our DFT code, with a search for lower electronic states, 2 runs (64 to 74 atoms): 91 to 99 s each on 16 vCPUs (AMD EPYC).", "optB88-vdW single point on a slab in our DFT code, with a search for lower electronic states, 2 runs (64 to 74 atoms): 32 to 34 s each on 16 vCPUs (AMD EPYC).", "RPBE single point on a slab in our DFT code, with a search for lower electronic states, 2 runs (64 to 74 atoms): 47 to 48 s each on 16 vCPUs (AMD EPYC, Intel Xeon).", "searches for saddles and their ends with a learned potential, and not DFT (74 atoms): 39 s on one shared H100.", "rev-vdW-DF2 force constants of an adsorbate by finite differences in our DFT code, 2 runs (74 atoms): 538 to 976 s each on 16 vCPUs (Intel Xeon)."]}